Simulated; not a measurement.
{"formula": "Nb2PtSe2S4", "space_group": "C2/m", "property": "band gap", "method": {"name": "HSE06, without phonons or spin–orbit coupling, but for the values that name the coupling", "program": "dft", "known_error": "In our tests HSE06 closed several narrow gaps, of up to 0.3 eV, and an optical one of 0.75 eV. A zero can also be false where the real crystal has a lower symmetry."}, "notes": ["The calculation keeps the crystal's symmetry, so it could miss a gap that needs orbitals or charges to order, or atoms to pair."], "values": {"band_gap_eV": 0.0, "band_gap_with_spin_orbit_eV": 0.0}, "structure": {"cell": {"a": 12.131, "b": 3.303, "c": 10.101, "beta": 115.55}, "sites": [["Pt", "2a", 0, 0, 0], ["Nb", "4i", 0.3243, 0, 0.7177], ["Se", "4i", 0.3447, 0, 0.4578], ["S", "4i", 0.0089, 0, 0.236], ["S", "4i", 0.2127, 0, 0.1229]], "relaxed_in": "r²SCAN+rVV10", "starting_structure": "a calculated one from the Open Quantum Materials Database"}, "ground_state": {"method": "r²SCAN+rVV10", "program": "dft", "energy_above_hull_meV_per_atom": 38, "band_gap_eV": 0.0, "band_gap_with_spin_orbit_eV": 0.0, "magnetic_order": "none"}, "notes_on_the_results": {"notes": ["When HSE06 is made self-consistent with spin–orbit coupling, there is still no gap."]}, "run_times": {"this_property": ["HSE06 single point with band energies (9 atoms, 108 k-points, bands at 11 k-points): 25 s on 16 vCPUs (AMD EPYC).", "HSE06 single point (9 atoms, 108 k-points): 19 s on 16 vCPUs (AMD EPYC).", "r²SCAN+SOC single point with band energies (9 atoms, 160 k-points, with a search for the band edges over many further k-points): 15 s on 16 vCPUs (AMD EPYC).", "HSE06+SOC single point with band energies (9 atoms, 108 k-points, bands at 4 k-points): 3.7 min on 32 vCPUs (AMD EPYC).", "r²SCAN single point (9 atoms, 54 k-points): 8 s on 4 vCPUs (Intel Xeon).", "r²SCAN single point (9 atoms, 480 k-points): 10 s on 16 vCPUs (AMD EPYC).", "r²SCAN single point with band energies, 3 runs (9 atoms, 288 k-points): from 9 s (bands at 67 k-points) to 22 s (bands at 1,215 k-points) on 16 vCPUs (AMD EPYC), summing to 45 s.", "Together these used 2.5 vCPU-hours."]}}